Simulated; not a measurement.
{"formula": "SrPd2Al2", "space_group": "P4/nmm", "property": "relaxed structure and formation energy", "method": {"name": "r²SCAN", "program": "dft", "known_error": "On alloys and other crystals with few anions or none in our tests, it missed measured formation enthalpies by 0.05 eV per atom and volumes by 1.5% on average. Its competing phases and elements may have used any of our builds. Put on one zero, their energies agreed within 0.13 meV per atom in nine of ten, but about one magnetic run in fifty ended in another state."}, "notes": ["A learned potential took the relaxation's first steps, and DFT finished it. No distortion of lower symmetry was looked for, except any that an order of spins or orbitals brings, so the crystal may be unstable against one.", "The hull is built from a list of measured and predicted phases of these elements, in the same method. Most of those were relaxed by a learned potential and then loosely by DFT, which in a few left the potential's cell as it was.", "In our tests the cohesive energies of 22 transition metals missed by 0.4 eV per atom on average, and a compound carries its elements' errors in proportion.", "The states at the Fermi level are averaged over about 0.1 eV.", "A label such as Pd1 counts that element's sites, in the structure's order.", "The formation energy is relative to fcc Sr (ferromagnetic in r²SCAN, unlike the real metal; the moments lower that metal by about 8 meV per Sr atom), fcc Pd (ferromagnetic in r²SCAN, unlike the real metal; the moments lower that metal by about 10 meV per Pd atom) and fcc Al.", "Our list of phases has no other structure of this formula, so none was compared."], "structure": {"origin_choice": 2, "cell": {"a": 4.46, "c": 10.076}, "sites": [["Sr", "2c", 0.25, 0.25, 0.244], ["Pd", "2a", 0.75, 0.25, 0], ["Pd", "2c", 0.25, 0.25, 0.6274], ["Al", "2b", 0.75, 0.25, 0.5], ["Al", "2c", 0.25, 0.25, 0.8825]], "relaxed_in": "r²SCAN", "before_relaxation": {"source": "a calculated one from the Alexandria database", "space_group": "P4/nmm", "origin_choice": 2, "cell": {"a": 4.465, "c": 10.226}, "sites": [["Sr", "2c", 0.25, 0.25, 0.2444], ["Pd", "2a", 0.75, 0.25, 0], ["Pd", "2c", 0.25, 0.25, 0.6283], ["Al", "2b", 0.75, 0.25, 0.5], ["Al", "2c", 0.25, 0.25, 0.881]]}}, "values": {"formation_energy_eV_per_atom": -0.769, "energy_above_hull_meV_per_atom": 14, "cohesive_energy_eV_per_atom": 4.21, "band_gap_eV": 0.0, "states_at_fermi_level_per_eV_per_atom": 0.49, "unenhanced_sommerfeld_coefficient_mJ_per_K2_per_mol_of_atoms": 1.16, "density_g_per_cm3": 5.87, "volume_Å3_per_atom": 20.04, "magnetic_order": "none", "dimensions_of_bonding": 3, "is_polar": false, "nearest_neighbours_Å": {"Pd–Al": 2.52, "Sr–Pd": 3.32}, "neighbours": {"Sr": "8 Pd (4 at 3.32 and 4 at 3.41 Å) and 9 Al (4 at 3.40, 4 at 3.41 and 1 at 3.64 Å)", "Pd1": "4 Al at 2.52 Å, 4 Pd at 3.15 Å and 4 Sr at 3.32 Å", "Pd2": "5 Al at 2.57 Å and 4 Sr at 3.41 Å", "Al1": "4 Pd at 2.57 Å, 4 Al at 3.15 Å and 4 Sr at 3.41 Å", "Al2": "5 Pd (4 at 2.52 and 1 at 2.57 Å) and 5 Sr (4 at 3.40 and 1 at 3.64 Å)"}, "lowest_mixture_of_other_formulas": [{"formula": "Sr2Pd4Al5", "space_group": "Pnma", "share_of_atoms": 0.66, "formation_energy_eV_per_atom": -0.77, "structure_is_from": "the Materials Project"}, {"formula": "SrPd3Al2", "space_group": "P6/mmm", "share_of_atoms": 0.24, "formation_energy_eV_per_atom": -0.858, "structure_is_by_analogy": true}, {"formula": "Sr2Pd2Al", "space_group": "C2/c", "share_of_atoms": 0.1, "formation_energy_eV_per_atom": -0.692, "structure_is_by_analogy": true}], "energy_above_that_mixture_meV_per_atom": 14}, "notes_on_the_results": {"notes": ["The Sr₂Pd₂Al in the mixture lies 5 meV per atom below a measured form, which is in space group Fdd2 (COD 1561386).", "The relaxed crystal is itself among the listed phases, one from Alexandria.", "No lower state came from starting with parallel or opposed spins."]}, "run_times": {"relaxation_and_ground_state": ["The learned potential PET-MAD, first guess at the structure, which DFT may not use (10 atoms): 17 s on 4 vCPUs (AMD EPYC).", "r²SCAN single point, 9 runs (10 atoms): from 8 s (192 k-points, light settings) to 27 s (192 k-points, spin-polarised, light settings) on 4 vCPUs (AMD EPYC), summing to 2.1 min.", "r²SCAN single point, 3 runs (20 atoms, spin-polarised, light settings): from 9 s (98 k-points) to 23 s (96 k-points) on 16 vCPUs (AMD EPYC), summing to 48 s.", "r²SCAN relaxation (10 atoms, 196 k-points, 5 steps): 7 s on 16 vCPUs (AMD EPYC).", "r²SCAN single point with band energies (10 atoms, 256 k-points, bands at 115 k-points): 9 s on 16 vCPUs (AMD EPYC).", "Together these used 27 vCPU-minutes."]}}